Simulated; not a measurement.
{"formula": "Ce2CoIn8", "space_group": "P4/mmm", "property": "electron–phonon coupling and superconductivity", "method": {"name": "An attempt at harmonic phonons and their coupling to the electrons by linear response in r²SCAN, without spin–orbit coupling, and then at the isotropic Eliashberg equations, with an assumed μ* of 0.13, the conventional value (arXiv:cond-mat/9604124), which we take at the phonons' root mean square energy", "program": "dft", "known_error": "In our tests on 39 superconductors it gave 0.3 to 5.5 times the measured transition temperature, and typically 1.3 times, on 20 its λ was typically 1.5 times the value inferred from experiment, and a few metals that hardly superconduct, or don't, got transitions of up to 12 K, but no crystal in those tests has f electrons among its bands."}, "notes": ["r²SCAN treats the f electrons of Ce as ordinary band electrons, which is wrong where they are nearly localised. Their repulsion, which is left out, makes them heavier, and can break pairs or bind them without phonons, so the real heat capacity and transition may be quite different. Spin–orbit coupling is left out, which may matter with Ce.", "The remaining notes are on the crystal's structure and ground state.", "r²SCAN leaves the 4f electron of trivalent Ce at the Fermi level, which can make an insulator a metal. A partly filled 4f shell has several states in r²SCAN, and a calculation can end in one that is up to 0.1 eV per atom above the lowest.", "r²SCAN can give a metal moments that are too large, or that the real one lacks, and can choose the wrong order."], "caution": "Some of these results are doubtful; see the notes after them.", "values": {"electron_phonon_coupling_lambda": null, "superconducting_temperature_K": null}, "structure": {"cell": {"a": 4.657, "c": 12.237}, "sites": [["Ce", "2g", 0, 0, 0.3044], ["Co", "1a", 0, 0, 0], ["In", "2e", 0, 0.5, 0.5], ["In", "2h", 0.5, 0.5, 0.3064], ["In", "4i", 0, 0.5, 0.1174]], "relaxed_in": "r²SCAN", "starting_structure": "a measured one from the Crystallography Open Database"}, "measured": ["The measured superconducting critical temperature is 0.4 K (quoted by Kaczorowski et al., arXiv:1001.4607, 2010).", "The measured Sommerfeld coefficient is 1000 mJ/K² per mole of formula units, a lower bound, at 2 K, by relaxation calorimetry, on a single crystal (Chen et al., arXiv:cond-mat/0211320, 2002).", "A measured coefficient includes the enhancement of the electrons' mass by phonons and by spin fluctuations."], "ground_state": {"method": "r²SCAN", "program": "dft", "energy_above_hull_meV_per_atom": 0, "magnetic_order": "antiferromagnetic"}, "notes_on_the_results": {"notes": ["No value is given. The ground state has moments, which a run in PBEsol didn't keep, and this calculation is of the crystal without them.", "The run's numbers follow all the same. They may be far off.", "The DFT code relaxed the crystal again in r²SCAN, where its volume is 2.1% smaller. Linear response gave its harmonic phonons and their coupling to the electrons, on a mesh that stands for a supercell 12 Å wide. The electrons' smearing of 0.4 eV, with which the phonons were calculated, can hide a weak charge-density wave. For the sums over the Fermi surface, the phonons and their coupling were interpolated onto a much denser mesh.", "Coupling: λ = 0.17, with 1.21 states per eV per atom at r²SCAN's Fermi level. The phonons that couple have a logarithmic mean of 11.9 meV and a root mean square of 13.6 meV, so λ⟨ω²⟩ = 31 meV². That product goes inversely as the mass of the atoms that move, so it weighs light atoms most, and compares the strength of scattering only between crystals of like masses. The highest phonon is 24.1 meV.", "Phonons under 12.1 meV give half of λ. By wavevector, the 48% of the zone that couples most strongly gives half. The three lowest of the 33 branches give 12%. By the atoms that move, Ce gives 0.03, Co gives 0.01 and In gives 0.13.", "Transition: the isotropic Eliashberg equations give none down to 0.1 K with an assumed repulsion of μ* = 0.13, or even 0.10.", "The coupling makes the electrons 1 + λ = 1.17 times as heavy, and with that their heat capacity over the temperature is γ = 36.78 mJ/(mol K²) per formula unit. The bands alone give a plasma energy of E = 2.8 eV and a Fermi speed of v = 0.24 × 10⁶ m/s, in the mean over directions. With no isotropic transition, no gap, penetration depth or coherence length is given.", "With an eighth of the points on the mesh for the Fermi surface, λ comes out 4% higher. The density of states on the mesh for the Fermi surface is 5% below the converged one, so λ is probably about as much too low. The figure that is given for the states at the Fermi level is the converged one, and not the mesh's. The phonons' own mesh wasn't refined. The phonons were calculated directly at none of the wavevectors that would double the primitive cell, so an instability there could be missed."]}, "run_times": {"this_property": ["r²SCAN single point, 2 runs (11 atoms): 5 s (32 k-points) and 12 s (324 k-points) on 4 vCPUs (AMD EPYC).", "r²SCAN relaxation (11 atoms, 144 k-points, 5 steps): 15 s on 16 vCPUs (Intel Xeon).", "r²SCAN DFPT electron–phonon coupling with its ground state, Boltzmann resistivity and Eliashberg equations (11 atoms, 243 k-points, 9-point q-mesh, 4,608-point fine k- and q-mesh): 30 min on 60 vCPUs (AMD EPYC).", "Together these used 30 vCPU-hours."]}}